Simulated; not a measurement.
{"formula": "CuIn3P2S2", "space_group": "P-4m2", "property": "lattice thermal conductivity", "of": {"temperature_K": 600}, "method": {"name": "the phonons' Boltzmann equation with three-phonon, four-phonon and isotope scattering, and wave-like tunnelling between branches, on forces from r²SCAN", "program": "The DFT code, phono3py 4.13 and FourPhonon 1.3, with our own scripts for the force constants", "known_error": "In our test of r²SCAN near 300 K on 7 crystals with such strongly damped phonons, it was typically a factor of 1.4 from the measured value, and mostly too low."}, "notes": ["The crystal is taken as perfectly ordered, and any mixing of its elements on one kind of site, as in a solid solution, would usually lower the conductivity, and greatly if their masses differ widely.", "The conductivity is a mean over directions, for the perfect lattice as it is at 0 K, whether or not that survives to this temperature.", "The force constants were fitted to the forces in 140 randomly displaced supercells, without the long-range forces of Born charges, for which the crystal's gap in r²SCAN is too narrow.", "The strongest bonds set the cubic forces' share, which says little of a loosely held atom.", "The carriers' medians are weighted by the heat that each mode carries, and that of the free path needn't be the product of the other two. These medians follow whichever modes still carry the heat, so more scattering can raise them.", "Branches are counted from the lowest at each wavevector.", "The phonons' mesh has 1,445 wavevectors, and a listed mode's share of the heat is that of all its equivalent wavevectors together. The modes nearest Γ also stand for the longer waves that the mesh misses, so their shares, and those of the lowest frequencies, depend on the mesh. The four-phonon rates are sampled at random, so the lifetime and share of a mode that is scattered mostly that way can be far off.", "Tunnelling between branches is in the conductivity, and is left out of the shares of the heat and of the medians.", "The grains' walls are taken to scatter every phonon. The values by axis within one grain have the bulk crystal's tunnelling.", "An element's sites are numbered in the order in which the structure lists them.", "Wavevectors q are in the reciprocal axes of the conventional cell.", "The remaining notes are on the crystal's structure and ground state.", "r²SCAN puts Cu's and Ag's filled d levels too high, so such a compound's gap is typically 0.6 to 1.1 eV too narrow, and can close."], "caution": "Some of these results are doubtful; see the notes after them.", "structure": {"cell": {"a": 4.082, "c": 11.261}, "sites": [["Cu", "1a", 0, 0, 0], ["In", "1d", 0, 0, 0.5], ["In", "2f", 0.5, 0.5, 0.2325], ["P", "2g", 0, 0.5, 0.3658], ["S", "2g", 0, 0.5, 0.8981]], "relaxed_in": "r²SCAN", "starting_structure": "a calculated one, made by putting other elements into a structure from the Materials Project or the Crystallography Open Database and relaxing it with the learned potential PET-OMat"}, "values": {"conductivity_W_per_m_K": 3.3, "conductivity_by_axis_W_per_m_K": {"a": 3.6, "b": 3.6, "c": 2.8}, "isotopically_pure_conductivity_W_per_m_K": 3.3, "conductivity_in_100_nm_grains_W_per_m_K": 2.0, "conductivity_by_axis_within_one_100_nm_grain_W_per_m_K": {"a": 2.3, "b": 2.3, "c": 1.4}, "frequency_below_which_heat_is_carried_in_100_nm_grains_cm-1": {"50%": 49, "90%": 96}, "percent_of_heat_by_the_lowest_three_branches_in_100_nm_grains": 63, "lattice_thermal_diffusivity_mm2_per_s": 1.9, "isochoric_heat_capacity_MJ_per_m3_K": 1.72, "heat_carriers": {"median_free_path_nm": 67, "median_speed_km_per_s": 2.4, "median_lifetime_ps": 26, "percent_of_heat_capacity_that_carries_half_the_heat": 0.56}, "frequency_below_which_heat_is_carried_cm-1": {"50%": 35, "90%": 83}, "percent_of_heat_by_frequency_cm-1": {"0 to 20": 20, "20 to 40": 39, "40 to 60": 20, "60 to 80": 10, "80 to 100": 6, "100 to 120": 2, "over 120": 3}, "percent_of_heat_by_branch": {"1": 30, "2": 29, "3": 19, "4": 4, "5": 2, "6": 2, "7 to 24": 15}, "modes_that_carry_the_most_heat": [{"branch": 2, "at": "q = (1/17, 0, 0)", "equivalent_wavevectors": 4, "frequency_cm-1": 14, "speed_km_per_s": 2.8, "lifetime_ps": 170, "percent_of_heat": 4.2}, {"branch": 3, "at": "q = (1/17, 0, 1/5)", "equivalent_wavevectors": 8, "frequency_cm-1": 37, "speed_km_per_s": 4.8, "lifetime_ps": 26, "percent_of_heat": 3.8}, {"branch": 2, "at": "q = (1/17, 0, 1/5)", "equivalent_wavevectors": 8, "frequency_cm-1": 19, "speed_km_per_s": 2.4, "lifetime_ps": 100, "percent_of_heat": 3.7}, {"branch": 3, "at": "q = (1/17, 0, 0)", "equivalent_wavevectors": 4, "frequency_cm-1": 24, "speed_km_per_s": 4.9, "lifetime_ps": 48, "percent_of_heat": 3.7}, {"branch": 1, "at": "q = (1/17, 0, 0)", "equivalent_wavevectors": 4, "frequency_cm-1": 9, "speed_km_per_s": 1.9, "lifetime_ps": 270, "percent_of_heat": 3.2}, {"branch": 3, "at": "q = (1/17, 1/17, 0)", "equivalent_wavevectors": 4, "frequency_cm-1": 31, "speed_km_per_s": 4.5, "lifetime_ps": 47, "percent_of_heat": 2.6}, {"branch": 1, "at": "q = (2/17, 1/17, 1/5)", "equivalent_wavevectors": 16, "frequency_cm-1": 26, "speed_km_per_s": 2.4, "lifetime_ps": 43, "percent_of_heat": 2.2}, {"branch": 3, "at": "q = (0, 0, 1/5)", "equivalent_wavevectors": 2, "frequency_cm-1": 25, "speed_km_per_s": 4.2, "lifetime_ps": 58, "percent_of_heat": 2.2}], "heat_capacity_weighted_anharmonic_linewidth_percent_of_frequency": 4.3, "that_linewidth_without_four_phonon_scattering_percent": 2.3, "cubic_forces_at_classical_thermal_displacements_percent_of_harmonic": 28, "four_phonon_percent_of_heat_carrying_phonons_scattering": 30, "tunnelling_percent_of_conductivity": 4}, "ground_state": {"method": "r²SCAN", "program": "dft", "energy_above_hull_meV_per_atom": 15, "magnetic_order": "none"}, "notes_on_the_results": {"notes": ["The conductivity would be 50% higher without four-phonon scattering, and unchanged in the relaxation-time approximation.", "Our own correction for the longest sound waves, which phono3py's mesh samples poorly, gives 13% of the conductivity.", "Tunnelling isn't calculated again for the mean values without four-phonon scattering, with one isotope of each element and in grains, but is held at 0.15 W/(m K).", "By the fitted force constants, the lowest optical mode at Γ is 55 cm⁻¹, moving the atoms mostly perpendicular to c, with 58% of its kinetic energy on In (56% on In2) and 26% on Cu; and the lowest mode of the waves that double the cell, at Z, is 36 cm⁻¹, moving the atoms mostly perpendicular to c, with 81% of its kinetic energy on In (45% on In2 and 36% on In1) and 16% on P. Under 40 cm⁻¹ the fit can be off by tens of cm⁻¹, and can hide a weak instability.", "At 600 K its phonons are strongly damped. Heat then also shifts their frequencies, which is left out, and can change the value by a third or more.", "A separate calculation of its harmonic spectrum, by frozen waves, found no imaginary mode at its own wavevectors."]}, "run_times": {"this_property": ["Drawing of randomly displaced supercells: 1 s on 4 vCPUs (AMD EPYC).", "r²SCAN single point, 144 runs: from 8 s (24 atoms, 24 k-points) to 41 s (40 atoms, 48 k-points) on 16 vCPUs, summing to 46 min.", "phono3py and FourPhonon, phonon Boltzmann transport with three-phonon scattering and randomly sampled four-phonon processes, after a fit of force constants to given forces (8 atoms, 1,445 three-phonon q-points): 3.2 min on 16 vCPUs (AMD EPYC).", "Together these used 13 vCPU-hours."]}}